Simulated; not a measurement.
{"material": "amorphous SiO₂/largely crystalline HfO₂ with an oxide layer of 75% Nb and 25% La", "family": "dipole layers between amorphous silica and largely crystalline hafnia", "design": {"dopant": "Nb", "codopant": "La", "share": 25}, "added_cations_1e14_per_cm2": {"La": 1.81, "Nb": 5.44}, "method": "Learned potentials made this structure. NEP89 quenched the two films, and PET-MAD relaxed them, and then, with every mass set to 25 u, melted the middle of the stack at 5000 K, held it at 3200 K for 4.5 ps, cooled it to 1400 K in 9 ps and then to 100 K, and relaxed it. r²SCAN at 500 eV (PAW, Γ point, dipole correction) then relaxed it for up to 12 steps, towards 0.12 eV/Å. Atoms tagged 0 stayed where the potentials put them, and those tagged 2 moved as one body. The undoped stacks' and crystalline oxides' values were calculated beforehand in the DFT code, with the same PAW files. A threshold shift is the vacuum step of a blank, which is the same stack with a layer of HfO₂, less this stack's.", "check_against_measurements": "This method missed its check: for six elements, differences between mean shifts were 0.32 V off, where 0.25 was allowed and predicting no change gives 0.44. That supports a large change's direction, and not its size. The other quantities are unchecked. No measured shift was compared for Nb.", "limits": "There is no silicon channel, gate metal or fixed charge, and the layer was put at the interface by hand. The potentials have no explicit long-range electrostatics. PET-MAD's energies favour large dipoles more than r²SCAN's do, so it probably exaggerates differences between layers. The slab's free faces can set its gap. The melt's height is fixed by an assumed volume for each oxide, which the added thickness mostly repeats.", "note": "This is one small glass. Its step scatters from glass to glass by 0.6 to 1.2 V, depending on the layer, so only the mean of many is a prediction. A state's shares are as the DFT code divides it among the atoms, and another division would give other shares.", "zero_of_the_shifts": "The blank only adds HfO₂ to HfO₂, which should shift nothing, yet its vacuum step lies 0.26 ± 0.05 V from that of the stack with no layer, for an unknown cause. So the zero of these shifts is unsure by about that much, and those from the blank were mostly more negative than the measured ones. This layer's mean shift is negative from the blank and positive from the stack with no layer, so the calculation doesn't show which way it moves a threshold.", "threshold_shift_of_all_cells_V": {"mean": -0.256, "standard_error": 0.071, "cells": 127, "mean_from_the_stack_with_no_layer": 0.009}, "r2SCAN": {"vacuum_step_hafnia_less_silica_eV": -1.529, "slab_gap_eV": 3.507, "highest_filled_state_shares": {"O": 0.95, "Si": 0.0, "Hf": 0.04, "La": 0.0, "Nb": 0.0}, "lowest_empty_state_shares": {"O": 0.32, "Si": 0.0, "Hf": 0.04, "La": 0.01, "Nb": 0.64}, "threshold_shift_V": -0.089, "largest_force_left_eV_per_angstrom": 1.066, "dopants": {"La": {"effective_coordination_number": 6.92, "oxygen_bond_angstrom": 2.495, "share_of_its_oxygens_on_Si": 0.0, "share_of_its_oxygens_on_Hf": 0.69}, "Nb": {"effective_coordination_number": 4.64, "oxygen_bond_angstrom": 1.925, "share_of_its_oxygens_on_Si": 0.17, "share_of_its_oxygens_on_Hf": 0.54}}, "Si_O_Si_bridges": 46, "oxygens_on_one_Si": 4, "O_O_bonds": 0}, "structure_from_the_learned_potentials": {"cell_angstrom": [10.5, 10.5, 30.0], "elements": "O O O O Si O Si O O O O O Si O O Si Si Si O Si Si O O O Si O Si O O Si O O O Si O O O O O Si Si O O Si O O O O O Si Si O O O O O O Si Si O Si O O O Si Si O O Si O O Si O O Hf Hf O O O O O O O O O Hf Hf O Hf O Hf Hf Hf Hf O O Hf O Hf O O O O O O O O Hf Hf O Hf Hf Hf O O O Hf O O O O O O Hf O Hf O O O O O O Hf Hf O O O Hf O O O O Hf Hf O La O O La O Nb O O Nb Nb Nb O Nb O O Nb O O O O O O O O O", "tags": "10110000110111101011100100001110110111110001000101110100000011100101001011211212112221121211122221221211121222221122222121121111121221211112221211111111111111111111111111", "positions_angstrom": [[4.522, 8.076, 10.253], [8.443, 6.073, 7.966], [6.047, 5.166, 12.498], [5.402, 9.806, 12.033], [9.724, 2.888, 8.447], [2.887, 0.908, 8.152], [4.263, 3.494, 7.119], [10.034, 6.24, 5.956], [0.853, 9.468, 10.133], [9.29, 10.436, 11.505], [4.219, 4.968, 6.453], [10.064, 6.629, 10.344], [3.488, 1.81, 9.389], [4.122, 5.539, 10.76], [1.009, 5.692, 12.48], [7.697, 0.242, 5.977], [2.136, 1.754, 12.123], [8.454, 5.959, 6.333], [7.046, 1.392, 11.323], [1.835, 4.598, 13.37], [4.509, 5.681, 12.34], [3.634, 6.554, 8.314], [2.22, 6.694, 6.15], [1.532, 3.096, 12.816], [1.938, 1.7, 7.065], [7.77, 4.581, 5.742], [6.352, 8.117, 6.236], [4.83, 7.526, 6.092], [7.906, 5.369, 10.553], [5.915, 0.339, 10.866], [9.025, 2.283, 12.588], [3.028, 2.708, 6.363], [8.909, 8.8, 9.131], [9.089, 5.651, 9.446], [8.655, 2.882, 7.26], [9.208, 2.005, 9.783], [6.81, 7.526, 11.609], [3.445, 4.895, 13.261], [2.395, 2.061, 10.56], [8.68, 1.443, 11.236], [7.491, 9.409, 8.62], [9.236, 10.458, 5.533], [0.541, 7.594, 8.051], [0.28, 9.789, 11.619], [6.641, 9.567, 5.504], [3.904, 3.24, 8.712], [10.012, 4.357, 9.082], [6.65, 9.828, 9.878], [6.643, 8.289, 7.819], [3.56, 6.812, 9.9], [7.356, 6.021, 11.959], [1.18, 0.449, 12.282], [7.672, 0.173, 7.611], [0.377, 8.28, 12.26], [0.144, 10.117, 7.818], [0.609, 8.67, 5.649], [5.844, 3.1, 6.948], [0.024, 8.908, 8.899], [0.727, 7.261, 6.45], [7.322, 1.73, 5.425], [0.76, 6.9, 11.425], [3.503, 1.363, 12.918], [2.084, 7.077, 10.507], [1.306, 0.767, 5.893], [0.179, 10.134, 6.188], [5.335, 8.223, 11.664], [0.671, 2.4, 7.866], [8.441, 6.098, 13.178], [3.73, 6.478, 6.717], [7.495, 7.1, 5.69], [4.736, 1.091, 10.095], [7.357, 3.101, 6.331], [4.939, 5.457, 20.86], [2.126, 2.166, 19.985], [7.396, 7.144, 24.147], [0.956, 3.697, 20.459], [9.172, 7.591, 15.688], [8.544, 1.895, 24.575], [4.462, 3.694, 19.147], [8.87, 3.646, 22.762], [9.486, 5.071, 16.639], [5.105, 10.293, 18.768], [3.294, 5.391, 24.573], [0.896, 3.642, 22.569], [0.857, 8.894, 24.528], [1.001, 0.292, 20.456], [8.804, 1.989, 19.271], [8.546, 8.893, 24.575], [6.154, 3.654, 20.404], [6.145, 3.647, 22.563], [6.262, 0.313, 16.913], [3.899, 1.612, 19.025], [0.864, 7.042, 20.385], [7.397, 3.645, 24.149], [3.3, 8.898, 24.572], [6.104, 8.896, 24.516], [4.736, 8.897, 23.042], [10.111, 5.37, 20.909], [9.988, 8.895, 23.053], [3.299, 1.895, 24.571], [2.803, 10.192, 19.924], [3.616, 3.645, 22.754], [4.493, 7.287, 12.723], [9.749, 10.493, 16.287], [10.366, 0.575, 18.798], [3.62, 7.145, 22.762], [1.201, 2.402, 17.153], [4.736, 1.897, 23.042], [7.399, 0.143, 24.148], [0.855, 1.896, 24.53], [9.987, 1.896, 23.054], [2.149, 3.643, 24.152], [6.38, 10.453, 20.407], [7.664, 0.516, 18.478], [8.869, 7.148, 22.757], [6.099, 5.396, 24.519], [2.149, 7.145, 24.153], [6.146, 7.143, 22.561], [0.898, 7.148, 22.568], [1.911, 4.946, 17.799], [3.619, 0.148, 22.755], [2.149, 5.3, 20.475], [4.926, 7.317, 19.044], [2.154, 0.144, 24.154], [6.917, 8.927, 16.848], [6.363, 7.227, 20.46], [7.598, 8.847, 20.187], [10.186, 1.951, 20.949], [4.964, 1.763, 20.81], [0.852, 5.399, 24.52], [10.066, 2.746, 15.326], [8.542, 5.398, 24.572], [4.733, 5.394, 23.044], [3.661, 5.622, 19.074], [6.103, 1.898, 24.516], [5.18, 8.899, 21.046], [7.372, 6.716, 18.43], [8.758, 5.338, 19.119], [7.458, 1.883, 20.701], [8.872, 0.145, 22.763], [0.898, 0.144, 22.573], [6.147, 0.144, 22.562], [5.768, 7.297, 17.168], [9.983, 5.398, 23.048], [1.372, 4.721, 14.926], [5.701, 3.842, 16.325], [7.675, 3.986, 14.745], [7.488, 3.614, 18.723], [9.037, 8.854, 17.977], [10.093, 3.675, 18.895], [0.738, 4.146, 16.659], [1.297, 9.21, 17.563], [1.783, 0.463, 15.089], [3.534, 1.148, 14.822], [3.12, 9.121, 18.249], [0.892, 0.49, 16.782], [10.06, 6.907, 18.894], [8.502, 6.061, 15.148], [4.966, 0.141, 15.3], [5.302, 1.978, 17.54], [8.551, 2.416, 14.483], [2.42, 7.494, 19.17], [6.738, 6.201, 15.701], [3.801, 2.842, 15.358], [4.12, 8.468, 16.84], [7.45, 5.363, 20.645], [7.372, 1.431, 15.571], [2.974, 0.519, 17.489], [0.15, 8.936, 20.814], [4.579, 5.597, 17.199]]}, "structure_after_r2SCAN": {"cell_angstrom": [10.5, 10.5, 30.0], "elements": "O O O O Si O Si O O O O O Si O O Si Si Si O Si Si O O O Si O Si O O Si O O O Si O O O O O Si Si O O Si O O O O O Si Si O O O O O O Si Si O Si O O O Si Si O O Si O O Si O O Hf Hf O O O O O O O O O Hf Hf O Hf O Hf Hf Hf Hf O O Hf O Hf O O O O O O O O Hf Hf O Hf Hf Hf O O O Hf O O O O O O Hf O Hf O O O O O O Hf Hf O O O Hf O O O O Hf Hf O La O O La O Nb O O Nb Nb Nb O Nb O O Nb O O O O O O O O O", "tags": "10110000110111101011100100001110110111110001000101110100000011100101001011211212112221121211122221221211121222221122222121121111121221211112221211111111111111111111111111", "positions_angstrom": [[4.425, 8.194, 10.238], [8.443, 6.073, 7.966], [6.104, 5.238, 12.528], [5.435, 9.858, 12.016], [9.724, 2.888, 8.447], [2.887, 0.908, 8.152], [4.263, 3.494, 7.119], [10.034, 6.24, 5.956], [0.893, 9.426, 10.117], [9.308, 10.379, 11.436], [4.219, 4.968, 6.453], [10.043, 6.648, 10.306], [3.496, 1.81, 9.381], [4.281, 5.633, 10.691], [0.911, 5.71, 12.463], [7.697, 0.242, 5.977], [2.124, 1.773, 12.053], [8.454, 5.959, 6.333], [7.114, 1.428, 11.352], [1.84, 4.625, 13.228], [4.564, 5.751, 12.287], [3.634, 6.554, 8.314], [2.22, 6.694, 6.15], [1.493, 3.15, 12.668], [1.938, 1.7, 7.065], [7.77, 4.581, 5.742], [6.352, 8.117, 6.236], [4.83, 7.526, 6.092], [7.866, 5.346, 10.474], [5.957, 0.405, 10.872], [9.225, 2.109, 12.672], [3.028, 2.708, 6.363], [8.909, 8.797, 9.121], [9.086, 5.646, 9.423], [8.655, 2.882, 7.26], [9.24, 2.022, 9.81], [6.762, 7.552, 11.449], [3.418, 4.969, 13.084], [2.339, 2.046, 10.478], [8.747, 1.416, 11.26], [7.491, 9.409, 8.62], [9.236, 10.458, 5.533], [0.541, 7.594, 8.051], [0.309, 9.776, 11.594], [6.641, 9.567, 5.504], [3.904, 3.24, 8.712], [10.012, 4.357, 9.082], [6.661, 9.886, 9.863], [6.643, 8.289, 7.819], [3.569, 6.858, 9.881], [7.362, 6.085, 11.842], [1.208, 0.443, 12.229], [7.672, 0.173, 7.611], [0.4, 8.277, 12.243], [0.144, 10.117, 7.818], [0.609, 8.67, 5.649], [5.844, 3.1, 6.948], [0.024, 8.908, 8.899], [0.727, 7.261, 6.45], [7.322, 1.73, 5.425], [0.736, 6.904, 11.386], [3.558, 1.506, 12.737], [2.088, 6.998, 10.505], [1.306, 0.767, 5.893], [0.179, 10.134, 6.188], [5.317, 8.296, 11.604], [0.671, 2.4, 7.866], [8.565, 6.27, 12.905], [3.73, 6.478, 6.717], [7.495, 7.1, 5.69], [4.776, 1.154, 10.094], [7.357, 3.101, 6.331], [5.08, 5.884, 20.385], [2.292, 2.545, 19.851], [7.501, 7.548, 23.66], [1.17, 4.141, 20.035], [9.391, 7.894, 15.261], [8.649, 2.298, 24.088], [4.488, 4.066, 18.791], [8.975, 4.049, 22.275], [9.73, 5.452, 16.458], [5.139, 10.556, 18.305], [3.399, 5.794, 24.085], [1.001, 4.045, 22.082], [0.962, 9.297, 24.04], [1.082, 0.741, 19.979], [8.897, 2.366, 18.764], [8.65, 9.296, 24.088], [6.26, 4.008, 19.908], [6.25, 4.05, 22.075], [6.204, 0.535, 16.578], [3.867, 2.035, 18.499], [1.019, 7.46, 19.918], [7.502, 4.048, 23.661], [3.405, 9.301, 24.084], [6.209, 9.299, 24.029], [4.841, 9.3, 22.555], [10.253, 5.778, 20.42], [10.093, 9.298, 22.566], [3.404, 2.298, 24.084], [2.815, 10.732, 19.172], [3.72, 4.048, 22.267], [4.53, 7.347, 12.698], [9.928, 10.839, 15.565], [10.464, 0.959, 18.273], [3.725, 7.548, 22.275], [1.908, 2.74, 17.151], [4.84, 2.3, 22.554], [7.504, 0.546, 23.661], [0.96, 2.299, 24.043], [10.092, 2.299, 22.567], [2.254, 4.046, 23.665], [6.448, 10.853, 19.933], [7.747, 0.847, 18.048], [8.974, 7.551, 22.27], [6.204, 5.799, 24.032], [2.254, 7.548, 23.666], [6.251, 7.546, 22.073], [1.003, 7.551, 22.081], [2.111, 5.329, 17.602], [3.724, 0.551, 22.268], [2.323, 5.77, 20.122], [5.088, 7.736, 18.522], [2.259, 0.547, 23.666], [7.079, 9.246, 16.389], [6.506, 7.625, 19.982], [7.712, 9.25, 19.769], [10.251, 2.339, 20.449], [5.059, 2.097, 20.279], [0.957, 5.802, 24.033], [10.252, 2.792, 16.003], [8.647, 5.801, 24.084], [4.838, 5.797, 22.557], [3.849, 6.014, 18.66], [6.208, 2.301, 24.028], [5.259, 9.283, 20.556], [7.548, 7.122, 17.991], [8.935, 5.738, 18.647], [7.558, 2.299, 20.203], [8.977, 0.548, 22.275], [1.003, 0.547, 22.086], [6.252, 0.547, 22.075], [5.978, 7.556, 16.676], [10.088, 5.801, 22.56], [1.43, 4.709, 14.797], [6.17, 4.079, 15.941], [8.44, 4.057, 14.511], [7.652, 4.002, 18.21], [9.168, 9.239, 17.482], [10.311, 4.034, 18.469], [0.936, 4.353, 16.606], [1.51, 9.672, 16.979], [1.815, 1.23, 14.684], [3.78, 1.495, 14.65], [3.324, 9.427, 17.697], [1.014, 0.975, 16.328], [10.214, 7.34, 18.446], [8.849, 6.28, 14.834], [5.282, 0.459, 14.76], [5.497, 2.34, 17.283], [9.0, 2.299, 14.596], [2.581, 7.912, 18.678], [7.07, 6.354, 15.357], [4.237, 3.18, 14.984], [4.312, 8.754, 16.292], [7.57, 5.722, 20.142], [7.43, 1.795, 15.415], [3.371, 0.821, 16.682], [0.312, 9.35, 20.33], [4.877, 5.835, 16.819]]}, "run_times": ["melt and quench of 2 cells with the learned potential PET-MAD, 64 runs (170 atoms): 2,543 to 5,488 s each on 4 vCPUs (AMD EPYC, Intel Xeon).", "r²SCAN relaxation, 128 runs (170 atoms): 110 to 845 s each on 16 vCPUs (AMD EPYC, Intel Xeon).", "HSE06 single point, 4 runs (170 atoms): 463 to 545 s each on 16 vCPUs (AMD EPYC)."]}